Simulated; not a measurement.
{"material": "monolayer TiS₃ on Tl(0001)", "family": "contacts to monolayer semiconductors", "design": {"channel": "TiS3", "contact": "Tl", "face": null}, "system": "monolayer TiS₃ on Tl(0001)", "channel": "TiS₃", "contact": "Tl", "contact_structure": "hcp", "contact_face": "(0001)", "method": "One unstrained sheet on a slab of the contact, relaxed in r²SCAN+rVV10 by our DFT code, with 0.1 eV of Gaussian smearing, from a structure that the learned potential PET-MAD had chosen and relaxed. The Fermi level and the electrostatic potential are from r²SCAN+rVV10 single points in our DFT code. The work of separation is from r²SCAN+rVV10 single points on the whole and its two parts, in our DFT code. The free sheet's HSE06 band edges, from our DFT code, with corrections for spin–orbit coupling and the k-mesh from r²SCAN+rVV10 in VASP 6.6.1 (our patched build), are placed by the electrostatic potential at the sheet's innermost atoms. The values are the cells' weighted mean. The sheet can shift the work function even of this contact's underside, so that is taken from a single point on each bare slab, with the contact's atoms left in place, in r²SCAN+rVV10 in our DFT code. The change in the vacuum level is counted from that bare underside too, so it includes any change that the sheet makes by moving the contact's top atoms.", "check_against_measurements": {"summary": "Against published spectra of 18 monolayers on clean conductors (such as those of Bruix et al.), hole barriers were 0.20 eV off (root mean square, and 0.64 at worst), and the change from one channel to another 0.13 eV off, while three monolayer transistors' electron barriers (Xing et al. and Liu et al.) were 0.16 to 0.63 eV under the calculated ones. The change from one contact to another is much less sure: in those spectra it was 0.23 eV off, no better than predicting no change (0.20), and in devices, mostly of thicker flakes that were calculated as one sheet, it was 0.34 eV off against 0.42, a gain that rests on one laboratory's series, with only 5 of 14 large calculated changes measured at half their size or more. One more measured contact gave no result, as its relaxation didn't settle. A later comparison, with one spectrum each of MoSSe, WSSe, PtTe₂, phosphorene, arsenene and PbI₂ (such as that of Sakano et al.), was worse: their hole barriers were 0.38 eV off (0.73 for phosphorene), and a change of channel 0.41 eV, against 0.73 for predicting none. Beyond those, only the dichalcogenides of Mo and W, PtSe₂, InSe and GaSe were compared. The other properties, the metallic compounds and most of the other contacts weren't.", "properties": {"electron barrier": {"bar": "missed, with an error of 0.23 eV in a change of contact in spectra, against 0.20 for predicting no change, though it met the bar in devices and, over all the spectra, for a change of channel", "least_change_taken_as_resolved": "0.45 eV"}, "hole barrier": {"bar": "missed, with an error of 0.23 eV in a change of contact in spectra, against 0.20 for predicting no change, though it met the bar in devices and, over all the spectra, for a change of channel", "least_change_taken_as_resolved": "0.45 eV"}}, "failed": {"a barrier's change between two contacts, against spectra": "an error in a change of 0.23 eV, against a bar of 0.40 and 0.20 for predicting no change, though it beat that against devices"}}, "limits": "This is an ideal, clean and static contact to an undoped sheet, unlike a metal that is evaporated straight onto one. The free sheet's edges are moved rigidly, which leaves out the contact's screening of the gap and the mixing of their states. Barriers read from transistors can be far lower. Only pure Fe, Co and Ni have spin, and no charge density wave is looked for, though a contact's free top layer can relax into one. A thin slab's work function and the change in its vacuum level swing with its thickness, and the sheet can settle differently on each slab. Here the two slabs' changes are 0.15 eV apart (4.2% of the work function).", "definitions": "The electron barrier is the sheet's conduction edge less the Fermi level, and the hole barrier the Fermi level less its valence edge. The spacing is between the two facing planes of atoms. The work of separation parts the two without letting either relax.", "free_sheet": {"structure": "ZrSe₃ type", "lattice_A": [3.401, 5.006], "ionisation_energy_eV": 5.817, "electron_affinity_eV": 4.702}, "values": {"electron_barrier_eV": 0.173, "hole_barrier_eV": 0.942, "work_function_of_slab_underside_eV": 3.556, "vacuum_level_change_on_adding_sheet_eV": 1.369, "rigid_work_of_separation_J_per_m2": 0.568, "spacing_between_outer_planes_A": 3.065}, "cells": [{"contact_thickness": "4 planes", "contact_strains": [0.0299, -0.0305], "area_A2": 85.13, "weight": 0.5, "values": {"electron_barrier_eV": 0.172, "hole_barrier_eV": 0.943, "work_function_of_slab_underside_eV": 3.485, "vacuum_level_change_on_adding_sheet_eV": 1.444, "rigid_work_of_separation_J_per_m2": 0.56, "spacing_between_outer_planes_A": 3.08}, "largest_force_eV_per_A": 0.014, "structure_from_learned_potential": {"cell_A": [[3.401, 0.0, 0.0], [0.0, 25.03, 0.0], [0.0, 0.0, 31.221]], "symbols": ["Ti", "Ti", "S", "S", "S", "S", "S", "S", "Ti", "Ti", "S", "S", "S", "S", "S", "S", "Ti", "Ti", "S", "S", "S", "S", "S", "S", "Ti", "Ti", "S", "S", "S", "S", "S", "S", "Ti", "Ti", "S", "S", "S", "S", "S", "S", "Tl", "Tl", "Tl", "Tl", "Tl", "Tl", "Tl", "Tl", "Tl", "Tl", "Tl", "Tl", "Tl", "Tl", "Tl", "Tl", "Tl", "Tl", "Tl", "Tl", "Tl", "Tl", "Tl", "Tl", "Tl", "Tl", "Tl", "Tl", "Tl", "Tl", "Tl", "Tl"], "positions_A": [[0.65, 3.225, 22.731], [2.345, 5.73, 20.062], [0.649, 4.705, 18.538], [2.348, 4.239, 24.221], [0.63, 6.749, 18.535], [2.351, 7.21, 24.218], [0.646, 5.728, 21.815], [2.35, 3.225, 20.953], [0.65, 8.23, 22.73], [2.348, 10.735, 20.063], [0.668, 9.71, 18.53], [2.348, 9.247, 24.22], [0.628, 11.752, 18.529], [2.345, 12.216, 24.209], [0.649, 10.734, 21.812], [2.35, 8.232, 20.951], [0.644, 13.237, 22.721], [2.338, 15.742, 20.057], [0.652, 14.724, 18.518], [2.341, 14.253, 24.21], [0.624, 16.767, 18.544], [2.336, 17.22, 24.212], [0.64, 15.739, 21.808], [2.345, 13.238, 20.942], [0.635, 18.242, 22.725], [2.338, 20.758, 20.063], [0.626, 19.73, 18.545], [2.331, 19.256, 24.215], [0.645, 21.772, 18.521], [2.346, 22.226, 24.214], [0.639, 20.75, 21.814], [2.337, 18.247, 20.95], [0.644, 23.248, 22.727], [2.349, 25.752, 20.063], [0.642, 24.731, 18.522], [2.342, 24.262, 24.217], [0.656, 26.773, 18.54], [2.352, 27.233, 24.219], [0.649, 25.75, 21.814], [2.345, 23.252, 20.948], [1.617, 21.629, 15.376], [-0.101, 18.474, 15.516], [1.596, 15.319, 15.373], [-0.164, 12.21, 15.408], [1.622, 9.099, 15.434], [-0.149, 5.978, 15.373], [1.514, 2.814, 15.496], [-0.236, -0.328, 15.397], [1.7, 19.815, 12.527], [0.0, 16.687, 12.527], [1.7, 13.558, 12.527], [3.401, 10.429, 12.527], [1.7, 7.3, 12.527], [3.401, 4.172, 12.527], [1.7, 1.043, 12.527], [3.401, 22.944, 12.527], [1.7, 21.901, 9.798], [0.0, 18.772, 9.798], [1.7, 15.644, 9.798], [0.0, 12.515, 9.798], [1.7, 9.386, 9.798], [0.0, 6.258, 9.798], [1.7, 3.129, 9.798], [0.0, 0.0, 9.798], [1.7, 19.815, 7.0], [0.0, 16.687, 7.0], [1.7, 13.558, 7.0], [3.401, 10.429, 7.0], [1.7, 7.3, 7.0], [3.401, 4.172, 7.0], [1.7, 1.043, 7.0], [3.401, 22.944, 7.0]]}, "structure_after_dft": {"cell_A": [[3.401, 0.0, 0.0], [0.0, 25.03, 0.0], [0.0, 0.0, 31.221]], "symbols": ["Ti", "Ti", "S", "S", "S", "S", "S", "S", "Ti", "Ti", "S", "S", "S", "S", "S", "S", "Ti", "Ti", "S", "S", "S", "S", "S", "S", "Ti", "Ti", "S", "S", "S", "S", "S", "S", "Ti", "Ti", "S", "S", "S", "S", "S", "S", "Tl", "Tl", "Tl", "Tl", "Tl", "Tl", "Tl", "Tl", "Tl", "Tl", "Tl", "Tl", "Tl", "Tl", "Tl", "Tl", "Tl", "Tl", "Tl", "Tl", "Tl", "Tl", "Tl", "Tl", "Tl", "Tl", "Tl", "Tl", "Tl", "Tl", "Tl", "Tl"], "positions_A": [[0.657, 3.225, 22.635], [2.361, 5.727, 19.984], [0.663, 4.702, 18.459], [2.358, 4.243, 24.133], [0.658, 6.749, 18.45], [2.351, 7.214, 24.131], [0.657, 5.728, 21.738], [2.358, 3.225, 20.858], [0.651, 8.231, 22.633], [2.345, 10.73, 19.985], [0.645, 9.709, 18.451], [2.352, 9.25, 24.131], [0.645, 11.754, 18.458], [2.339, 12.222, 24.125], [0.645, 10.734, 21.738], [2.352, 8.23, 20.856], [0.64, 13.239, 22.626], [2.334, 15.741, 19.972], [0.635, 14.72, 18.435], [2.341, 14.259, 24.123], [0.632, 16.767, 18.444], [2.338, 17.223, 24.124], [0.636, 15.74, 21.726], [2.34, 13.238, 20.848], [0.638, 18.242, 22.627], [2.34, 20.75, 19.982], [0.64, 19.725, 18.458], [2.338, 19.26, 24.126], [0.64, 21.77, 18.442], [2.348, 22.23, 24.128], [0.641, 20.748, 21.734], [2.338, 18.244, 20.851], [0.647, 23.249, 22.63], [2.356, 25.754, 19.984], [0.654, 24.732, 18.45], [2.347, 24.267, 24.129], [0.658, 26.778, 18.455], [2.358, 27.237, 24.133], [0.654, 25.753, 21.738], [2.348, 23.251, 20.852], [1.694, 21.76, 15.347], [-0.036, 18.606, 15.426], [1.704, 15.462, 15.33], [-0.051, 12.347, 15.378], [1.695, 9.232, 15.377], [-0.088, 6.108, 15.326], [1.638, 2.957, 15.445], [-0.08, -0.183, 15.331], [1.7, 19.815, 12.596], [0.0, 16.687, 12.596], [1.7, 13.558, 12.596], [3.401, 10.429, 12.596], [1.7, 7.3, 12.596], [3.401, 4.172, 12.596], [1.7, 1.043, 12.596], [3.401, 22.944, 12.596], [1.7, 21.901, 9.976], [0.0, 18.772, 9.976], [1.7, 15.644, 9.976], [0.0, 12.515, 9.976], [1.7, 9.386, 9.976], [0.0, 6.258, 9.976], [1.7, 3.129, 9.976], [0.0, 0.0, 9.976], [1.7, 19.815, 7.244], [0.0, 16.687, 7.244], [1.7, 13.558, 7.244], [3.401, 10.429, 7.244], [1.7, 7.3, 7.244], [3.401, 4.172, 7.244], [1.7, 1.043, 7.244], [3.401, 22.944, 7.244]]}}, {"contact_thickness": "5 planes", "contact_strains": [0.0299, -0.0305], "area_A2": 85.13, "weight": 0.5, "values": {"electron_barrier_eV": 0.175, "hole_barrier_eV": 0.941, "work_function_of_slab_underside_eV": 3.627, "vacuum_level_change_on_adding_sheet_eV": 1.293, "rigid_work_of_separation_J_per_m2": 0.576, "spacing_between_outer_planes_A": 3.049}, "largest_force_eV_per_A": 0.036, "structure_from_learned_potential": {"cell_A": [[3.401, 0.0, 0.0], [0.0, 25.03, 0.0], [0.0, 0.0, 34.036]], "symbols": ["Ti", "Ti", "S", "S", "S", "S", "S", "S", "Ti", "Ti", "S", "S", "S", "S", "S", "S", "Ti", "Ti", "S", "S", "S", "S", "S", "S", "Ti", "Ti", "S", "S", "S", "S", "S", "S", "Ti", "Ti", "S", "S", "S", "S", "S", "S", "Tl", "Tl", "Tl", "Tl", "Tl", "Tl", "Tl", "Tl", "Tl", "Tl", "Tl", "Tl", "Tl", "Tl", "Tl", "Tl", "Tl", "Tl", "Tl", "Tl", "Tl", "Tl", "Tl", "Tl", "Tl", "Tl", "Tl", "Tl", "Tl", "Tl", "Tl", "Tl", "Tl", "Tl", "Tl", "Tl", "Tl", "Tl", "Tl", "Tl"], "positions_A": [[0.611, 3.187, 25.546], [2.308, 5.694, 22.878], [0.616, 4.668, 21.357], [2.308, 4.202, 27.036], [0.589, 6.712, 21.349], [2.311, 7.172, 27.029], [0.609, 5.69, 24.63], [2.312, 3.188, 23.768], [0.61, 8.193, 25.542], [2.31, 10.699, 22.875], [0.632, 9.678, 21.338], [2.308, 9.209, 27.032], [0.586, 11.719, 21.344], [2.309, 12.177, 27.024], [0.61, 10.696, 24.624], [2.311, 8.195, 23.763], [0.607, 13.2, 25.537], [2.301, 15.709, 22.874], [0.618, 14.692, 21.334], [2.305, 14.214, 27.027], [0.585, 16.735, 21.361], [2.299, 17.185, 27.031], [0.603, 15.704, 24.626], [2.308, 13.202, 23.757], [0.598, 18.207, 25.544], [2.299, 20.72, 22.876], [0.589, 19.692, 21.357], [2.295, 19.222, 27.035], [0.604, 21.734, 21.333], [2.307, 22.189, 27.028], [0.601, 20.712, 24.627], [2.3, 18.211, 23.767], [0.606, 23.211, 25.54], [2.311, 25.717, 22.877], [0.598, 24.698, 21.333], [2.303, 24.226, 27.03], [0.622, 26.74, 21.354], [2.312, 27.195, 27.033], [0.611, 25.714, 24.627], [2.307, 23.215, 23.76], [1.548, 21.615, 18.197], [-0.165, 18.45, 18.341], [1.542, 15.295, 18.197], [-0.238, 12.191, 18.232], [1.557, 9.086, 18.249], [-0.187, 5.976, 18.191], [1.459, 2.798, 18.33], [-0.311, -0.346, 18.212], [1.7, 19.815, 15.341], [0.0, 16.687, 15.341], [1.7, 13.558, 15.341], [3.401, 10.429, 15.341], [1.7, 7.3, 15.341], [3.401, 4.172, 15.341], [1.7, 1.043, 15.341], [3.401, 22.944, 15.341], [1.7, 21.901, 12.576], [0.0, 18.772, 12.576], [1.7, 15.644, 12.576], [0.0, 12.515, 12.576], [1.7, 9.386, 12.576], [0.0, 6.258, 12.576], [1.7, 3.129, 12.576], [0.0, 0.0, 12.576], [1.7, 19.815, 9.816], [0.0, 16.687, 9.816], [1.7, 13.558, 9.816], [3.401, 10.429, 9.816], [1.7, 7.3, 9.816], [3.401, 4.172, 9.816], [1.7, 1.043, 9.816], [3.401, 22.944, 9.816], [1.7, 21.901, 7.0], [0.0, 18.772, 7.0], [1.7, 15.644, 7.0], [0.0, 12.515, 7.0], [1.7, 9.386, 7.0], [0.0, 6.258, 7.0], [1.7, 3.129, 7.0], [0.0, 0.0, 7.0]]}, "structure_after_dft": {"cell_A": [[3.401, 0.0, 0.0], [0.0, 25.03, 0.0], [0.0, 0.0, 34.036]], "symbols": ["Ti", "Ti", "S", "S", "S", "S", "S", "S", "Ti", "Ti", "S", "S", "S", "S", "S", "S", "Ti", "Ti", "S", "S", "S", "S", "S", "S", "Ti", "Ti", "S", "S", "S", "S", "S", "S", "Ti", "Ti", "S", "S", "S", "S", "S", "S", "Tl", "Tl", "Tl", "Tl", "Tl", "Tl", "Tl", "Tl", "Tl", "Tl", "Tl", "Tl", "Tl", "Tl", "Tl", "Tl", "Tl", "Tl", "Tl", "Tl", "Tl", "Tl", "Tl", "Tl", "Tl", "Tl", "Tl", "Tl", "Tl", "Tl", "Tl", "Tl", "Tl", "Tl", "Tl", "Tl", "Tl", "Tl", "Tl", "Tl"], "positions_A": [[0.618, 3.19, 25.404], [2.321, 5.692, 22.75], [0.627, 4.664, 21.231], [2.319, 4.209, 26.903], [0.614, 6.713, 21.211], [2.311, 7.178, 26.897], [0.617, 5.694, 24.508], [2.319, 3.19, 23.627], [0.613, 8.196, 25.398], [2.308, 10.697, 22.751], [0.619, 9.675, 21.216], [2.316, 9.215, 26.897], [0.598, 11.722, 21.226], [2.302, 12.187, 26.895], [0.607, 10.699, 24.507], [2.313, 8.195, 23.62], [0.604, 13.203, 25.395], [2.303, 15.707, 22.741], [0.61, 14.685, 21.204], [2.307, 14.224, 26.892], [0.598, 16.734, 21.214], [2.305, 17.189, 26.895], [0.604, 15.706, 24.498], [2.305, 13.202, 23.617], [0.605, 18.208, 25.397], [2.309, 20.715, 22.751], [0.6, 19.69, 21.229], [2.306, 19.226, 26.896], [0.623, 21.737, 21.208], [2.313, 22.196, 26.897], [0.609, 20.714, 24.507], [2.305, 18.209, 23.62], [0.611, 23.214, 25.399], [2.317, 25.719, 22.752], [0.602, 24.697, 21.216], [2.311, 24.233, 26.898], [0.629, 26.744, 21.227], [2.319, 27.203, 26.904], [0.615, 25.717, 24.51], [2.312, 23.215, 23.62], [1.685, 21.81, 18.152], [-0.074, 18.662, 18.226], [1.708, 15.52, 18.121], [-0.051, 12.396, 18.181], [1.682, 9.287, 18.172], [-0.11, 6.166, 18.116], [1.625, 3.015, 18.267], [-0.095, -0.135, 18.119], [1.7, 19.815, 15.373], [0.0, 16.687, 15.373], [1.7, 13.558, 15.373], [3.401, 10.429, 15.373], [1.7, 7.3, 15.373], [3.401, 4.172, 15.373], [1.7, 1.043, 15.373], [3.401, 22.944, 15.373], [1.7, 21.901, 12.707], [0.0, 18.772, 12.707], [1.7, 15.644, 12.707], [0.0, 12.515, 12.707], [1.7, 9.386, 12.707], [0.0, 6.258, 12.707], [1.7, 3.129, 12.707], [0.0, 0.0, 12.707], [1.7, 19.815, 10.074], [0.0, 16.687, 10.074], [1.7, 13.558, 10.074], [3.401, 10.429, 10.074], [1.7, 7.3, 10.074], [3.401, 4.172, 10.074], [1.7, 1.043, 10.074], [3.401, 22.944, 10.074], [1.7, 21.901, 7.336], [0.0, 18.772, 7.336], [1.7, 15.644, 7.336], [0.0, 12.515, 7.336], [1.7, 9.386, 7.336], [0.0, 6.258, 7.336], [1.7, 3.129, 7.336], [0.0, 0.0, 7.336]]}}], "notes_on_the_results": {"notes": ["in the slab's own method the sheet's conduction edge lies at −0.20 eV from the Fermi level, so with 0.1 eV of smearing electrons enter that band and hold the Fermi level there; the electron barrier uses HSE06's edge with its spin–orbit shift, which lies at +0.37 eV from that one"]}, "run_times": ["starting structure from the learned potential PET-MAD, 2 runs (72 to 80 atoms): 47 to 57 s each on 16 vCPUs (AMD EPYC).", "r²SCAN+rVV10 relaxation in our DFT code, 2 runs (72 to 80 atoms): 438 to 603 s each on 16 vCPUs (AMD EPYC).", "r²SCAN+rVV10 single point in our DFT code, 2 runs (72 to 80 atoms): 84 to 267 s each on 60 vCPUs (AMD EPYC).", "r²SCAN+rVV10 single points on the whole and its two parts in our DFT code, 2 runs (72 to 80 atoms): 318 to 435 s each on 16 vCPUs (AMD EPYC, Intel Xeon).", "single point in r²SCAN+rVV10, in our DFT code (32 atoms): 75 s on 8 vCPUs (AMD EPYC).", "single point in r²SCAN+rVV10, in our DFT code (40 atoms): 201 s on 16 vCPUs (Intel Xeon)."]}